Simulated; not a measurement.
{"formula": "Sb2TeSe2", "space_group": "R3m", "property": "point defect", "of": {"defect": "Sn on Sb's site", "site": ["Sb", "3a", 0, 0, 0.2097]}, "method": {"name": "r²SCAN+rVV10 supercell at one k-point, searched from several starting structures in PBEsol, corrected for its size, and set against HSE06's band edges", "program": "VASP 6.6.1, with our DFT code for the band edges and the permittivity, and pydefect 0.10.1 for the correction", "known_error": "Twenty donors' levels were 0.15 eV from measured ones on average, but the seven deeper than 0.1 eV were 0.4 off and the worst 1.4; formation energies were 0.5 eV off for Schottky and Frenkel pairs, nearly all in halides, and a like calculation of neutral oxygen vacancies was 0.8 eV off."}, "notes": ["Only the nearest neighbours are listed, so longer bonds may be left out.", "The remaining notes are on the crystal's structure and ground state.", "The ground state's two gaps alone don't show whether spin–orbit coupling has inverted the bands.", "Without spin–orbit coupling, a narrow gap in r²SCAN+rVV10 of a compound of Sb, Te, Hg or Tl can be too wide as well as too narrow.", "With spin–orbit coupling a gap in r²SCAN+rVV10 is usually too narrow, unless the bands are inverted, so it needn't be nearer the real one than the gap without."], "caution": "Some of these results are doubtful; see the notes after them.", "values": {"host_band_gap_eV": 0.64, "stable_charges": [0, -1], "transition_levels": [{"charges": "0/-1", "above_valence_band_eV": 0.0, "below_conduction_band_eV": 0.64, "kind": "shallow acceptor"}], "formation_energy_with_fermi_level_at_valence_band_top_eV": {"0": 0.29, "-1": 0.29}, "formation_energy_with_fermi_level_in_mid_gap_eV": -0.03, "growth_for_these_energies": {"favours_the_defect": "most", "chemical_potentials_from_elements_at_0_K_eV": {"Sn": -0.58, "Sb": -0.16}, "in_equilibrium_with": ["the phases into which the crystal would decompose, in its place", "solid Sb₂Te₂Se from the Materials Project", "solid SnSe₂ from the Materials Project", "solid SnSe from the Materials Project"]}}, "structure": {"cell": {"a": 4.116, "c": 29.679}, "sites": [["Sb", "3a", 0, 0, 0], ["Sb", "3a", 0, 0, 0.2097], ["Te", "3a", 0, 0, 0.3928], ["Se", "3a", 0, 0, 0.6041], ["Se", "3a", 0, 0, 0.8258]], "relaxed_in": "r²SCAN+rVV10", "starting_structure": "a calculated one from the Materials Project"}, "ground_state": {"method": "r²SCAN+rVV10", "program": "our DFT code", "energy_above_hull_meV_per_atom": 9, "magnetic_order": "none"}, "notes_on_the_results": {"notes": ["Charges from +1 to −1 were calculated, in a supercell of 50 atoms whose images lie 10.9 Å apart. There, at one mean-value k-point, away from Γ, VASP relaxed eight defect structures with PBEsol, and then, with r²SCAN+rVV10, the best at each charge that the defect held. A relaxation stops, often at its first step in the second functional, once it is predicted to gain under 4 meV more in the first or 8 meV in the second, and that gain is counted. One that runs out of steps may have up to 50 meV left. The size correction (after Kumagai and Oba) uses a static permittivity of 21 to 189 by axis. Of two sites it is on the one that is lowest at a charge of −1, by 0.13 eV in PBEsol. Its other charges were started only there, and on another site its levels may differ.", "Aligned by the mean electrostatic potential, HSE06's valence-band top lies 0.07 eV below r²SCAN+rVV10's, and its conduction-band bottom 0.03 eV above r²SCAN+rVV10's, whose gap is 0.54 eV with the supercell's settings. These values leave out spin–orbit coupling, which narrows the ground state's gap by 0.33 eV. Unless it is said below, a deep level stays put while those edges move, so its depth changes by that edge's shift.", "The level (0/−1) is shallow: no deeper state of its hole was found by a search that began in PBEsol, and a hydrogen-like model with a calculated band mass of 0.82 free-electron masses binds it by under 0.01 eV.", "At a charge of −1, it has 6 Se at 2.90 to 3.04 Å, where Sb had 6 Se at 2.81 to 2.99 Å.", "These energies put the crystal 9 meV per atom above its competing phases of other formulas, which is within the functional's error, so it is taken as level with them, which narrows the chemical potentials' range or fixes them.", "These further numbers aren't settled. A state at a charge of +1 isn't counted, since a carrier is too loosely held for this method to be trusted on its energy. If it is counted, then by r²SCAN+rVV10's own states, at +1, 0 and −1, (+1/−1) lies 0.03 eV above the valence-band top. A carrier in a wide orbital is counted from its band edge there, and moves with it from r²SCAN to HSE06. The energy of so spread a hole depends on the cell. At its one k-point, the perfect crystal's highest filled level lies 0.11 eV below the valence-band top.", "With the Fermi level less than 0.35 eV below the conduction-band bottom its energy is below zero, so it would form until it had pushed the Fermi level back.", "The remaining notes are on the crystal's structure and ground state.", "Learned potentials relaxed some other structures of this formula and put them higher, and DFT didn't calculate them, so one may still be lower."]}, "run_times": {"this_property": ["Our DFT code, r²SCAN single point, 2 runs (5 atoms): 7 s (100 k-points) and 10 s (338 k-points) on 4 vCPUs (AMD EPYC).", "Our DFT code, r²SCAN single point with band energies, 4 runs (5 atoms): from 7 s (144 k-points, bands at 4 k-points) to 17 s (200 k-points, bands at 104 k-points) on 4 vCPUs (AMD EPYC), summing to 45 s.", "Our DFT code, HSE06 single point with band energies (5 atoms, 121 k-points, bands at 8 k-points): 1.9 min on 16 vCPUs (AMD EPYC).", "Our DFT code, r²SCAN DFPT Γ-point phonons, permittivity and Born charges with their ground state (5 atoms, 338 k-points, 3,267-point k-mesh for the density and further k-points of its own for the field's response): 74 s on 16 vCPUs (AMD EPYC).", "pydefect, finite-size charge corrections, 7 runs: 2 to 3 s each on 4 vCPUs, summing to 17 s.", "Its runs, timed or not, include those on the perfect crystal, and any on an element, but not those behind its hull of competing phases."]}}